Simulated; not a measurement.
{"formula": "MgCN2", "space_group": "P6_3/mmc", "property": "point defect", "of": {"defect": "P on N's site"}, "method": {"name": "r²SCAN supercell at one k-point, searched from several starting structures in PBEsol, corrected for its size, and set against HSE06's band edges", "program": "VASP 6.6.1, with our DFT code for the band edges and the permittivity, and pydefect 0.10.1 for the correction", "known_error": "This sort of defect wasn't checked systematically, but donors' levels deeper than 0.1 eV were 0.4 eV from measured ones on average, and anion vacancies' 0.6 eV, and localised holes were up to 0.8 eV too deep; formation energies were 0.5 eV off for Schottky and Frenkel pairs, nearly all in halides, and a like calculation of neutral oxygen vacancies was 0.8 eV off."}, "notes": ["Charges from +2 to −4 were calculated, in a supercell of 72 atoms whose images lie 9.8 Å apart. There, at one mean-value k-point, away from Γ, VASP relaxed 24 defect structures with PBEsol, and then, with r²SCAN, the best at each charge that the defect held. A relaxation stops, often at its first step in the second functional, once it is predicted to gain under 4 meV more in the first or 8 meV in the second, and that gain is counted. One that runs out of steps may have up to 50 meV left. The size correction (after Kumagai and Oba) uses a static permittivity of 6.0 to 12.1 by axis.", "An electron that might trap itself beside it wasn't sought. Only the nearest neighbours are listed, so longer bonds may be left out. HSE06 often makes so wide a gap too narrow, by a few tenths of an eV or, in the widest, by over 2 eV, so levels may lie further from one edge or both than is given, and one just inside the true gap may be missed. The edges' error also passes into the formation energies of charged states, and of those with a shallow or localised carrier.", "The remaining notes are on the crystal's structure and ground state.", "The gap in r²SCAN is typically 20 to 30% too narrow, by our tests."], "caution": "Some of these results are doubtful; see the notes after them.", "structure": {"cell": {"a": 3.263, "c": 9.421}, "sites": [["Mg", "2a", 0, 0, 0], ["C", "2c", "1/3", "2/3", 0.25], ["N", "4f", "1/3", "2/3", 0.1202]], "relaxed_in": "r²SCAN", "starting_structure": "a calculated one from the Alexandria database"}, "values": {"host_band_gap_eV": 4.97, "stable_charges": [1, 0], "further_charges_may_be_stable": true, "transition_levels": [{"charges": "+1/0", "above_valence_band_eV": 1.11, "below_conduction_band_eV": 3.86, "kind": "hole localised at the defect"}], "formation_energy_with_fermi_level_at_valence_band_top_eV": {"+1": 3.26, "0": 4.37}, "formation_energy_with_fermi_level_in_mid_gap_eV": 4.37, "growth_for_these_energies": {"favours_the_defect": "most", "chemical_potentials_from_elements_at_0_K_eV": {"P": -1.75, "N": -1.03}, "in_equilibrium_with": ["elemental C", "solid Mg₂PN₃ from the Materials Project"]}, "unpaired_electrons": {"+1": 1, "0": 0}, "capture_of_a_carrier": {"charge_before": 1, "captures": "electron", "zero_phonon_line_eV": 3.86, "relaxation_energy_eV": 0.76, "mean_phonon_energy_meV": 95, "huang_rhys_factor": 8.0, "classical_barrier_to_nonradiative_capture_eV": 3.18, "emission_peak_if_radiative_eV": 3.1, "emission_width_at_300_K_eV": 0.65}}, "ground_state": {"method": "r²SCAN", "program": "our DFT code", "energy_above_hull_meV_per_atom": 0, "magnetic_order": "none"}, "notes_on_the_results": {"notes": ["Aligned by the mean electrostatic potential, HSE06's valence-band top lies 0.53 eV below r²SCAN's, and its conduction-band bottom 0.26 eV above r²SCAN's, whose gap is 4.18 eV with the supercell's settings. Unless it is said below, a deep level stays put while those edges move, so its depth changes by that edge's shift.", "At the level (+1/0) the hole is localised on and around one P (one with 1 C and 3 Mg neighbours). Its energy is taken from the orbital that it empties, in the distorted cell with that orbital filled, since r²SCAN would spread it out, and moves with the valence-band top from r²SCAN to HSE06.", "At a charge of 0, it has 1 C at 1.60 Å, where N had 1 C at 1.22 Å. At a charge of −2, it has 1 C at 1.74 Å and 3 Mg at 2.43 to 2.48 Å, where N had 1 C at 1.22 Å and 3 Mg at 2.20 Å, and lies 0.4 Å off the site, and one C atom has moved 1.0 Å away from the defect's site. At a charge of +1 the defect has the localised hole. 42% of its orbital is on one P, with 34% in all on three N nearby. The P's bond to C, of 1.60 Å, lengthens by 0.01 Å, and its 3 bonds to Mg, of 2.46 Å, lengthen by between 0.01 and 0.10 Å.", "At a charge of −4 it or the atoms near it can rearrange, but the best such structure that was found misses being stable by 0.74 eV where it comes nearest: it has 1 C at 1.86 Å and 3 Mg at 2.43 Å, where N had 1 C at 1.22 Å and 3 Mg at 2.20 Å, and lies 0.4 Å off the site, and one C atom has moved 1.3 Å off its site.", "At a charge of +1 the defect can capture an electron from the conduction-band bottom, which frees 3.86 eV. The atoms then move, by 1.3 amu^½ Å in mass-weighted distance, and give 0.76 eV to phonons, so the emission peaks at 3.10 eV. Of that relaxation, 0.40 eV is the correction for the cell's size, mostly for the ions' polarisation beyond it. The motion and its forces are only those within the cell. By the forces that set off that motion, the phonons' mean energy is 95 meV, and so the Huang–Rhys factor is 8.0. That makes the band 0.63 eV wide at half its height in the cold, and 0.65 eV at 300 K. The two states' parabolas cross 3.2 eV up, which is the classical barrier to capture without light. Any error in HSE06's gap passes into these energies. Stiff modes rule the phonons' mean energy, so the Huang–Rhys factor is a lower bound. The electron is taken from its band's edge, though by this method it first traps itself in this crystal, by 0.70 eV, which would lower the zero-phonon line by as much. In our tests in GaN, this method's emission peaks were 0.15 to 0.9 eV too low.", "At a charge of −2, but for the move of the conduction-band bottom to HSE06's, electrons are bound hardly more deeply than in the perfect crystal, if at all, and may lie on the host. So that charge isn't counted. By this method a hole also traps itself in the perfect crystal, by perhaps 0.22 eV, so no more than the rest of its depth binds it to the defect. Whether a charge more negative than 0 is stable isn't known, since that turns on an energy that this method can't give.", "These numbers aren't settled, and are only for information. With the Fermi level at the valence-band top, the formation energy came out at 8.98 eV at a charge of −1, 12.85 eV at −2, 17.95 eV at −3 and 23.52 eV at −4. Counted from the valence-band top, the runs put the level (0/−2) at 4.24 eV.", "N₂ is taken as no richer than at 1000 K and 1 bar, and all else is at 0 K. The supercell's shape and volume were held, and the strain around this P reaches its images, so the formation energies may be too high or too low.", "Another form of this crystal is 1 meV per atom lower, so this one may be unstable to a distortion that this supercell can't hold."]}, "run_times": {"this_property": ["Our DFT code, r²SCAN single point (8 atoms, 147 k-points): 5 s on 4 vCPUs (AMD EPYC).", "Our DFT code, HSE06 single point (8 atoms, 72 k-points): 5 s on 16 vCPUs (Intel Xeon).", "Our DFT code, r²SCAN single point with band energies (8 atoms, 243 k-points, bands at 4 k-points): 3 s on 4 vCPUs (AMD EPYC).", "Our DFT code, r²SCAN DFPT Γ-point phonons, permittivity and Born charges with their ground state (8 atoms, 147 k-points, further k-points of its own for the field's response): 25 s on 4 vCPUs (AMD EPYC).", "pydefect, finite-size charge corrections, 31 runs: 2 to 4 s each on 4 vCPUs (AMD EPYC), summing to 74 s.", "Its runs, timed or not, include those on the perfect crystal, and any on an element, but not those behind its hull of competing phases."]}}